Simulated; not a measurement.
{"conductor": "NiSi (MnP type)", "space_group": "Pnma", "boundary": "(310) twin boundary", "disorientation_deg": 54, "series": ["The resistance of grain boundaries in NiSi (MnP type): twins by 180° about the boundary's normal", "The resistance of the (310) twin boundary in MnP type conductors"], "method": "Landauer transmission at zero bias between two semi-infinite perfect crystals, from plane-wave PAW DFT in our DFT code, in r²SCAN, PBEsol and LAK (the meta-GGA of Lebeda, Aschebrock and Kümmel), all on one structure. The junction's potential comes from a slab of 256 atoms, with about 15 Å or more of each crystal, k-points that span 57 Å or more, Fermi–Dirac occupations at 300 K and no search for lower electronic states. Each crystal's potential comes from a bulk run of its own. The plane waves fade out smoothly around 480 eV in r²SCAN, 360 eV in PBEsol and 570 eV in LAK. The conductance per area, G, is averaged over the electrons' energies at 300 K, with the atoms at rest, and is summed over 517 inequivalent k-points in r²SCAN, which the program refined. With G₁ and G₂ the perfect crystals' ballistic conductances, the specific resistance is 1/G − (1/G₁ + 1/G₂)/2, a formula that takes the arriving electrons' directions to be randomised. 1 fΩ m² is 10⁻¹⁵ Ω m². In r²SCAN, PBEsol and LAK we left out the program's second self-consistent run, at 300 K and on refined k-points.", "structure_found_by": "The clean boundary is flat, ordered and at 0 K. 2,203 trials on interatomic potentials, ranked by the learned potential PET-MAD, proposed its forms, at the crystal's own composition. r²SCAN relaxed the best in a periodic bicrystal, whose boundaries are about 12 Å apart, and this is the lowest that ended soundly, or the simplest that ties with it. It was then set between two perfect crystals at r²SCAN's lattice, which were held at the offset of that bicrystal's grains, and r²SCAN relaxed the 18 Å between them again, in a slab with about 7 Å or more of each.", "tests": "On 15 ordered grain boundaries in 11 conductors, 25 Å of each crystal in the slab changed the resistance by at most 0.5%. Relaxing a region about 10 Å thicker around each of those boundaries changed its resistance by at most 2%. As a second code, SIESTA with TBtrans repeated 200 of our smaller ordered boundaries in PBEsol, on the same structures and by the same formula. Of those, 95 had a guest, and 183 were drawn at random. It gave no result on 2 more. Our DFT code's whole resistance differed from SIESTA's by a median 1.3%, and by at most 20%.", "lab_check": "We found no usable measurement of the resistance of a boundary or fault in such a compound. On elemental metals' clean boundaries this method missed its lab check, as in earlier studies, since real polycrystals resisted up to several times as much.", "results": {"r²SCAN": {"specific_resistance_fOhm_m2": 1.04, "conductance_per_fOhm_m2": 0.3772, "perfect_crystal's_ballistic_conductance_per_fOhm_m2": 0.622, "percent_of_channels_reflected": 39.4, "program's_estimate_of_the_k_sum's_error_in_the_conductance_percent": 0.6}, "PBEsol": {"specific_resistance_fOhm_m2": 0.965, "conductance_per_fOhm_m2": 0.3915, "perfect_crystal's_ballistic_conductance_per_fOhm_m2": 0.629, "percent_of_channels_reflected": 37.8, "program's_estimate_of_the_k_sum's_error_in_the_conductance_percent": 0.6}, "LAK": {"specific_resistance_fOhm_m2": 1.11, "conductance_per_fOhm_m2": 0.3654, "perfect_crystal's_ballistic_conductance_per_fOhm_m2": 0.615, "percent_of_channels_reflected": 40.6, "program's_estimate_of_the_k_sum's_error_in_the_conductance_percent": 0.6}}, "range_across_methods_as_percent_of_their_mean": 14.0, "resistivity_that_one_such_boundary_across_a_line_every_10_nm_would_add_uOhm_cm": {"r²SCAN": 10.4, "PBEsol": 9.65, "LAK": 11.1}, "copper_calculated_likewise": {"boundary": "Σ5 (210)[001] symmetric tilt boundary", "specific_resistance_fOhm_m2": {"r²SCAN": 0.142, "PBEsol": 0.14, "LAK": 0.146}, "this_boundary's_over_that": {"r²SCAN": 7.3, "PBEsol": 6.9, "LAK": 7.6}}, "the_boundary": {"about": "In r²SCAN, for the clean boundary in the periodic bicrystal. A bond joins unlike atoms within 2.94 Å. An atom is disturbed if its neighbours lie, as a root mean square, over a tenth of the shortest bond from their places in either grain.", "lattice_constants_A": [5.111, 3.345, 5.569], "energy_J_m2": 0.884, "excess_volume_A3_per_A2": 0.1, "repeat's_area_A2": 62.7, "the_boundary's_plane_is": "no mirror or glide plane", "disturbed_atoms_per_nm2": 41.5, "net_bonds_missing_per_nm2": 6.4, "shortest_distances_A": {"bicrystal": {"Ni–Ni": 2.36, "Ni–Si": 2.17, "Si–Si": 2.5}, "bulk": {"Ni–Ni": 2.64, "Ni–Si": 2.26, "Si–Si": 2.65}}}, "its_electrons": {"method": "r²SCAN", "percent_reflected_at_0.15_eV_below_the_Fermi_level_at_it_and_0.15_eV_above": [42, 39, 39], "least_and_most_Bader_charge_e": {"between_the_crystals": {"Si": [0.36, 0.65], "Ni": [-0.69, -0.41]}, "in_the_lower_crystal": {"Si": 0.53, "Ni": -0.53}}}, "structure": {"repeat_in_the_plane_A": [[5.5689, 0.0, 0.0], [0.0, 11.2607, 0.0]], "lower_crystal": {"fills_the_heights_below_A": 3.193, "vectors_A": [[5.5689, 0.0, 0.0], [0.0, 11.2607, 0.0], [0.0, -2.9803, 1.5181]], "atoms_A": [["Ni", 8.411, 0.058, 5.126], ["Ni", 5.627, -0.308, 8.092], ["Ni", 6.307, 0.852, 10.369], ["Ni", 9.092, 1.218, 7.403], ["Si", 5.039, 0.455, 5.905], ["Si", 7.824, -0.705, 7.313], ["Si", 9.68, 0.455, 9.59], ["Si", 6.895, 1.615, 8.182]]}, "atoms_between_A": [["Si", 4.11, 1.108, 3.526], ["Ni", 0.056, 8.634, 3.537], ["Ni", 2.845, 3.034, 3.606], ["Si", 1.325, 10.554, 3.629], ["Si", 2.257, 5.256, 4.266], ["Ni", 0.739, 1.505, 4.295], ["Ni", 3.525, 7.177, 4.369], ["Si", 5.041, 3.433, 4.376], ["Si", 4.104, 9.383, 5.048], ["Ni", 0.057, 5.657, 5.046], ["Ni", 2.838, 0.048, 5.133], ["Si", 1.333, 7.579, 5.148], ["Si", 2.262, 2.272, 5.79], ["Ni", 0.733, 9.784, 5.833], ["Ni", 3.526, 4.199, 5.872], ["Si", 5.031, 0.45, 5.909], ["Ni", 0.056, 2.671, 6.554], ["Si", 4.126, 6.422, 6.555], ["Si", 1.328, 4.598, 6.639], ["Ni", 2.835, 8.329, 6.683], ["Si", 2.255, 10.557, 7.316], ["Ni", 0.748, 6.814, 7.323], ["Ni", 3.519, 1.218, 7.418], ["Si", 5.029, 8.727, 7.445], ["Si", 4.118, 3.456, 8.044], ["Ni", 0.031, 10.96, 8.091], ["Si", 1.314, 1.608, 8.157], ["Ni", 2.831, 5.378, 8.144], ["Ni", 0.73, 3.843, 8.802], ["Si", 2.22, 7.575, 8.901], ["Si", 5.039, 5.771, 8.934], ["Ni", 3.524, 9.513, 8.966], ["Ni", 2.831, 2.412, 9.605], ["Si", 1.328, 9.893, 9.632], ["Si", 4.118, 0.451, 9.695], ["Ni", 0.046, 7.995, 9.652], ["Si", 2.237, 4.634, 10.296], ["Ni", 0.799, 0.845, 10.314], ["Si", 5.056, 2.735, 10.423], ["Ni", 3.549, 6.507, 10.452], ["Ni", 0.081, 4.91, 11.088], ["Si", 4.01, 8.807, 11.13], ["Ni", 2.719, 10.68, 11.239], ["Si", 1.359, 6.872, 11.27], ["Ni", 3.509, 3.603, 11.799], ["Si", 2.344, 1.692, 11.812], ["Si", 0.49, 10.393, 12.061], ["Ni", 4.631, 1.007, 12.069], ["Ni", 0.006, 8.173, 12.701], ["Si", 4.429, 5.821, 12.683], ["Si", 1.488, 4.141, 12.725], ["Ni", 3.059, 7.508, 12.72], ["Si", 3.259, 0.075, 13.551], ["Si", 0.59, 1.851, 13.571], ["Ni", 1.96, 9.514, 13.607], ["Ni", 4.984, 3.781, 13.633], ["Si", 1.416, 7.187, 14.224], ["Ni", 2.798, 5.207, 14.253], ["Si", 4.162, 9.058, 14.279], ["Ni", 5.482, 10.966, 14.276], ["Ni", 4.816, 6.796, 14.891], ["Si", 3.355, 3.042, 15.042], ["Si", 0.616, 4.921, 15.11], ["Ni", 2.037, 1.146, 15.173], ["Si", 1.439, 10.169, 15.77], ["Ni", 2.72, 8.245, 15.832], ["Ni", 5.543, 2.646, 15.817], ["Si", 4.224, 0.745, 15.885], ["Si", 3.362, 6.032, 16.48], ["Ni", 4.813, 9.752, 16.505], ["Si", 0.519, 7.825, 16.576], ["Ni", 2.074, 4.135, 16.634], ["Ni", 5.541, 5.63, 17.297], ["Si", 1.462, 1.889, 17.326], ["Ni", 2.716, 11.213, 17.388], ["Si", 4.258, 3.716, 17.4], ["Si", 3.311, 8.984, 18.022], ["Ni", 2.046, 7.059, 18.101], ["Ni", 4.827, 1.485, 18.067], ["Si", 0.507, 10.806, 18.147], ["Si", 1.459, 4.853, 18.813], ["Ni", 5.512, 8.578, 18.788], ["Ni", 2.74, 2.942, 18.905], ["Si", 4.236, 6.665, 18.891], ["Si", 3.314, 0.709, 19.562], ["Ni", 4.835, 4.448, 19.584], ["Ni", 2.043, 10.043, 19.633], ["Si", 0.538, 2.528, 19.678], ["Si", 1.457, 7.829, 20.302], ["Ni", 5.511, 0.305, 20.337], ["Ni", 2.732, 5.908, 20.407], ["Si", 4.246, 9.637, 20.413], ["Si", 3.318, 3.689, 21.085], ["Ni", 4.833, 7.428, 21.086], ["Ni", 2.048, 1.762, 21.177], ["Si", 0.534, 5.511, 21.183]], "upper_crystal": {"fills_the_heights_above_A": 21.506, "vectors_A": [[-5.5689, 0.0, 0.0], [0.0, -11.2607, 0.0], [0.0, 2.9803, 1.5181]], "atoms_A": [["Ni", -2.842, 11.203, 17.367], ["Ni", -0.058, 11.569, 20.333], ["Ni", -0.738, 10.409, 22.61], ["Ni", -3.523, 10.043, 19.644], ["Si", 0.53, 10.806, 18.146], ["Si", -2.255, 11.966, 19.554], ["Si", -4.111, 10.806, 21.831], ["Si", -1.326, 9.646, 20.423]]}}, "run_times": ["r²SCAN relaxation between two leads, in our DFT code (168 atoms): 176 s on 32 vCPUs (AMD EPYC).", "r²SCAN transmission in our DFT code, in which at least one calculation stopped for want of memory: 721 s on 32 vCPUs (Intel Xeon).", "r²SCAN transmission in our DFT code (256 atoms): 10,950 s on 32 vCPUs (Intel Xeon).", "PBEsol transmission in our DFT code (256 atoms): 4,881 s on 32 vCPUs (Intel Xeon).", "LAK transmission in our DFT code, in which at least one calculation stopped for want of memory: 237 s on 32 vCPUs (AMD EPYC).", "LAK transmission in our DFT code (256 atoms): 521 s on one H100."]}